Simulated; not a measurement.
{"formula": "Ba3CdTi2O8", "space_group": "P-3m1", "property": "Bader charges", "method": {"name": "r²SCAN, with Bader's analysis of the density", "program": "our DFT code", "known_error": "In our tests on over 100 crystals, our DFT code's and VASP's mean charges of an element differed by 0.01 e in the median, and by about 0.3 e at most, in perchlorates, where our DFT code's match a calculation with all the electrons."}, "notes": ["Sites are numbered by element in the order of the structure's list, and are given only where an element's atoms differ by 0.05 e or more.", "A Bader charge is not an oxidation state: in a salt it's usually smaller, and in an alloy it also counts how the atoms share the space.", "Our own script averages the atoms' charges, and gives any maximum of the density on a bond between two like atoms of a non-metal or metalloid to those atoms.", "The remaining notes are on the crystal's structure and ground state.", "In a wide-gap oxide of Ti, V, Nb, Ta, Mo or W, the gap in r²SCAN is typically 0 to 15% below the measured edge of absorption, by our tests."], "structure": {"cell": {"a": 5.928, "c": 7.548}, "sites": [["Ba", "1a", 0, 0, 0], ["Ba", "2d", "1/3", "2/3", 0.3491], ["Cd", "1b", 0, 0, 0.5], ["Ti", "2d", "1/3", "2/3", 0.7903], ["O", "2d", "1/3", "2/3", 0.0257], ["O", "6i", 0.1707, 0.8293, 0.6937]], "relaxed_in": "r²SCAN", "starting_structure": "a calculated one from the Alexandria database"}, "values": {"mean_charges_e": {"Ba": 1.59, "Cd": 1.33, "Ti": 2.16, "O": -1.3}, "charges_of_unlike_sites_e": {"Ba1": 1.64, "Ba2": 1.57}, "mean_basin_volumes_Å3": {"Ba": 24.2, "Cd": 13.6, "Ti": 8.1, "O": 15.9}}, "ground_state": {"method": "r²SCAN", "program": "our DFT code", "energy_above_hull_meV_per_atom": 29, "magnetic_order": "none"}, "run_times": {"this_property": ["Our DFT code, r²SCAN single point with Bader charges (14 atoms, 240 k-points): 22 s on 4 vCPUs (Intel Xeon)."]}}